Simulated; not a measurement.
{"formula": "C22H10N8PtS8", "space_group": "P-1", "property": "spin–orbit splittings at the band edges", "method": {"name": "r²SCAN with spin–orbit coupling", "program": "dft", "known_error": "In our tests on 11 semiconductors with no atom heavier than tellurium, r²SCAN's split-off energies were typically 5% under the measured ones (in Carrier and Wei, arXiv:cond-mat/0403409), while its gaps are usually too narrow, and its spin splittings have had only one test against measurement (Sakano et al., arXiv:1205.3005)."}, "notes": ["The bands, and so the gap, were made self-consistent with spin–orbit coupling, with no atom moved.", "The crystal has an inversion, which with time reversal keeps every level twofold, so no band's spins are split.", "Coordinates of k are in the reciprocal axes of the conventional cell."], "caution": "The crystal's structure or ground state is in some doubt; see the notes after the results.", "structure": {"cell": {"a": 6.576, "b": 9.976, "c": 10.236, "alpha": 87.26, "beta": 78.2, "gamma": 79.47}, "sites": [["Pt", "1a", 0, 0, 0], ["C", "2i", 0.0422, 0.703, 0.1196], ["C", "2i", 0.1079, 0.5848, 0.192], ["C", "2i", 0.147, 0.2789, 0.9236], ["C", "2i", 0.1594, 0.136, 0.5669], ["C", "2i", 0.16, 0.2669, 0.5149], ["C", "2i", 0.2621, 0.3871, 0.9072], ["C", "2i", 0.3234, 0.9367, 0.689], ["C", "2i", 0.3189, 0.3374, 0.5282], ["C", "2i", 0.3209, 0.074, 0.6315], ["C", "2i", 0.4812, 0.1444, 0.6438], ["C", "2i", 0.4791, 0.276, 0.5931], ["N", "2i", 0.1548, 0.4905, 0.2573], ["N", "2i", 0.1812, 0.8618, 0.6748], ["N", "2i", 0.3508, 0.4785, 0.8946], ["N", "2i", 0.4735, 0.8855, 0.7595], ["H", "2i", 0.0342, 0.082, 0.5583], ["H", "2i", 0.0368, 0.3155, 0.4637], ["H", "2i", 0.3164, 0.4396, 0.487], ["H", "2i", 0.3973, 0.6696, 0.3951], ["H", "2i", 0.3946, 0.9044, 0.3059], ["S", "2i", 0.1979, 0.8273, 0.0966], ["S", "2i", 0.2054, 0.7143, 0.7454], ["S", "2i", 0.2559, 0.1286, 0.9913], ["S", "2i", 0.4594, 0.741, 0.8265]], "relaxed_in": "r²SCAN+rVV10", "starting_structure": "a measured one from the Crystallography Open Database"}, "values": {"r²SCAN_gap_without_the_coupling_eV": 0.53, "r²SCAN_gap_with_the_coupling_eV": 0.52, "valence_top_at": "zone-boundary point k = (0, 0, 0.5)", "conduction_bottom_at": "Γ", "valence_spin_splitting_meV": 0, "valence_spin_splitting_coefficient_α_eV_Å": 0, "conduction_spin_splitting_meV": 0, "conduction_spin_splitting_coefficient_α_eV_Å": 0}, "ground_state": {"method": "r²SCAN+rVV10", "program": "dft", "energy_above_hull_meV_per_atom": 327, "magnetic_order": "none"}, "notes_on_the_results": {"notes": ["Without the coupling, neither edge is a threefold level that lies clear of the other bands, so no split-off energy is given.", "The remaining notes are on the crystal's structure and ground state.", "In our tests on crystals of molecules, so narrow a gap in r²SCAN+rVV10 was typically 25 to 40% narrower than HSE06's."]}, "run_times": {"this_property": ["r²SCAN single point, 2 runs (49 atoms): 14 s (18 k-points) and 47 s (72 k-points) on 16 vCPUs (Intel Xeon).", "r²SCAN single point with band energies, 2 runs (49 atoms, 40 k-points): 44 s (bands at 45 k-points) and 74 s (bands at 129 k-points) on 16 vCPUs (Intel Xeon).", "r²SCAN+SOC single point with band energies (49 atoms, 32 k-points, with a search for the band edges over many further k-points): 29 s on 16 vCPUs (AMD EPYC).", "Together these used 55 vCPU-minutes."]}}